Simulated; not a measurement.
{"formula": "FePd2Cu2", "space_group": "C2/m", "property": "band gap", "method": {"name": "HSE06, without phonons or spin–orbit coupling", "program": "dft", "known_error": "In our tests HSE06 closed several narrow gaps, of up to 0.3 eV, and an optical one of 0.75 eV. A zero can also be false where the real crystal has a lower symmetry."}, "notes": ["The remaining notes are on the crystal's structure and ground state.", "r²SCAN puts the magnetic metals Cr, Fe and Co too low in energy beside many of their compounds, so one that has been made can seem unstable, most of all where that element is among its competing phases.", "r²SCAN can give a metal moments that are too large, or that the real one lacks, and can choose the wrong order."], "structure": {"cell": {"a": 8.209, "b": 3.744, "c": 5.778, "beta": 132.3}, "sites": [["Fe", "2a", 0, 0, 0], ["Pd", "4i", 0.4064, 0, 0.1976], ["Cu", "4i", 0.1961, 0, 0.59]], "relaxed_in": "r²SCAN", "starting_structure": "a calculated one from the Alexandria database"}, "values": {"band_gap_eV": 0.0}, "ground_state": {"method": "r²SCAN", "program": "dft", "energy_above_hull_meV_per_atom": 53, "band_gap_eV": 0.0, "magnetic_order": "ferromagnetic"}, "notes_on_the_results": {"notes": ["Neither spin has a gap at the Fermi level in HSE06.", "HSE06's result is from a start with a U on the d or f orbitals (but none in the result), which ends 5 meV per atom below the usual start, with no atom moved."]}, "run_times": {"this_property": ["HSE06 single point with band energies, 2 runs (5 atoms, 245 k-points, bands at 15 k-points, spin-polarised): 36 to 50 s each on 16 vCPUs (AMD EPYC).", "HSE06 single point (5 atoms, 245 k-points, spin-polarised): 27 s on 16 vCPUs (AMD EPYC).", "Together these used 30 vCPU-minutes."]}}